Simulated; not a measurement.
{"material": "Ni(111) on TiSi₂(001) (C54 structure)", "family": "metal films on ceramics with which they would react", "design": {"metal": "Ni(111)", "substrate": "TiSi2(001)"}, "interface": "Ni(111) on TiSi₂(001) (C54 structure)", "metal_structure": "fcc", "model": "A clean film on a clean face, at 0 K. It is strained to a common cell with at least six of its atoms to a layer, and never to a smaller one or a multiple of that, even where the two lattices match, so it usually meets the face at many different sites. The work of adhesion is the work to part them, or twice the metal's surface energy if that is less. The contact angle follows from it by the Young–Dupré equation.", "method": "r²SCAN+rVV10 with PAW at 450 eV, in the DFT code. The learned potential PET-MAD searched for the face's reconstruction and the film's placing, and DFT relaxed the lowest that it found, with the ceramic's lower half held and the film's outer layers rigid. There is no dipole correction. Each material's crystal and surface energy, and an insulator's band edges, were calculated once beforehand, and aren't among this design's timed runs.", "check_against_measurements": {"summary": "This method failed its check. On 45 pairs that would react, changes in the work of adhesion were 1.3 J/m² from those of liquid drops, mostly read at second hand, where 0.45 was allowed and predicting none gives 0.94. Under half of the large changes had the right sign. The drops' works were divided by 0.78, for temperature. A real drop lies on the products of its reaction, while this film lies on the unreacted crystal. The angle was not scored, and the height and any barrier are unchecked.", "properties": {}}, "warnings": ["The pair was screened for reactions by a potential with no spin, which can miss this metal's."], "work_of_adhesion_J_per_m2": 4.62, "work_to_part_J_per_m2": 4.62, "work_to_part_before_sides_relax_J_per_m2": 5.05, "work_to_part_by_PET_MAD_J_per_m2": 4.45, "contact_angle_degrees": 30, "metal_surface_energy_J_per_m2": 2.47, "ceramic_surface_energy_mean_of_both_faces_J_per_m2": 2.26, "first_layer_above_highest_ceramic_atom_angstrom": 1.92, "first_layer_to_nearest_ceramic_atom": {"Ni–Si": {"least_angstrom": 2.16, "mean_angstrom": 2.49}, "Ni–Ti": {"least_angstrom": 2.24, "mean_angstrom": 2.7}}, "in_the_top_angstrom_of_a_cell_of_the_bare_face": "1 Ti and 2 Si", "area_angstrom2": 117.5, "film_principal_strains": [0.0625, -0.0338], "angle_as_laid_between_film_shortest_in_plane_bond_and_face_shortest_repeat_degrees": 0.0, "k_mesh": [5, 1, 1], "crystals": ["TiSi₂ is indexed in Fddd, with a = 4.771 Å, b = 8.210 Å, c = 8.514 Å, as DFT relaxed it. It started from the Crystallography Open Database's entry 1532210, which PET-MAD relaxed first."], "structure_relaxed_by_PET_MAD": {"cell_angstrom": [[2.397, 4.125, 0.0], [-21.296, 12.375, 0.0], [0.0, 0.0, 25.35]], "elements": ["Si", "Si", "Si", "Si", "Si", "Si", "Si", "Si", "Si", "Si", "Si", "Si", "Ti", "Ti", "Ti", "Ti", "Ti", "Ti", "Ti", "Ti", "Ti", "Ti", "Ti", "Ti", "Si", "Si", "Si", "Si", "Si", "Si", "Si", "Si", "Si", "Si", "Si", "Si", "Ti", "Ti", "Ti", "Ti", "Ti", "Ti", "Si", "Si", "Si", "Si", "Si", "Si", "Si", "Si", "Si", "Si", "Si", "Si", "Ti", "Ti", "Ti", "Ti", "Ti", "Ti", "Si", "Si", "Si", "Si", "Si", "Si", "Si", "Si", "Si", "Si", "Si", "Si", "Ni", "Ni", "Ni", "Ni", "Ni", "Ni", "Ni", "Ni", "Ni", "Ni", "Ni", "Ni", "Ni", "Ni", "Ni", "Ni", "Ni", "Ni", "Ni", "Ni", "Ni", "Ni", "Ni", "Ni", "Ni", "Ni", "Ni", "Ni", "Ni", "Ni", "Ni", "Ni", "Ni", "Ni", "Ni", "Ni", "Ni", "Ni", "Ni", "Ni", "Ni", "Ni", "Ni", "Ni", "Ni", "Ni", "Ni", "Ni", "Ni", "Ni", "Ni", "Ni", "Ni", "Ni", "Ni", "Ni", "Ni", "Ni", "Ni", "Ni", "Ni", "Ni", "Ni", "Ni", "Ni", "Ni", "Ni", "Ni", "Ni", "Ni", "Ni", "Ni", "Ni", "Ni", "Ni", "Ni", "Ni", "Ni", "Ni", "Ni", "Ni", "Ni", "Ni", "Ni", "Ni", "Ni", "Ni", "Ni"], "positions_angstrom": [[-12.979, 8.857, 5.513], [-15.329, 12.982, 5.513], [-5.88, 4.732, 5.513], [-8.231, 8.857, 5.513], [-20.077, 12.982, 5.513], [-1.132, 4.732, 5.513], [-13.02, 11.768, 5.513], [-17.768, 11.768, 5.513], [-5.922, 7.643, 5.513], [-10.67, 7.643, 5.513], [1.177, 3.518, 5.513], [-3.571, 3.518, 5.513], [-15.373, 10.312, 5.5], [-17.724, 14.437, 5.5], [-8.274, 6.187, 5.5], [-10.625, 10.312, 5.5], [-1.176, 2.062, 5.5], [-3.527, 6.187, 5.5], [-12.999, 10.312, 7.63], [-17.746, 10.312, 7.63], [-5.9, 6.187, 7.63], [-10.648, 6.187, 7.63], [1.198, 2.062, 7.63], [-3.549, 2.062, 7.63], [-15.394, 11.704, 7.63], [-17.744, 15.828, 7.63], [-8.295, 7.579, 7.63], [-10.646, 11.704, 7.63], [-1.196, 3.454, 7.63], [-3.547, 7.579, 7.63], [-10.604, 8.92, 7.63], [-15.351, 8.92, 7.63], [-3.505, 4.796, 7.63], [-8.253, 4.796, 7.63], [-17.702, 13.045, 7.63], [-1.154, 0.671, 7.63], [-11.813, 8.225, 9.788], [-14.178, 12.385, 9.788], [-4.719, 4.106, 9.767], [-7.061, 8.216, 9.781], [-18.934, 12.407, 9.784], [0.016, 4.139, 9.755], [-11.769, 10.959, 9.787], [-16.533, 10.99, 9.786], [-4.676, 6.843, 9.755], [-9.411, 6.813, 9.786], [-18.891, 15.124, 9.774], [-2.331, 2.736, 9.737], [-14.218, 9.648, 9.783], [-16.584, 13.8, 9.782], [-7.104, 5.499, 9.76], [-9.459, 9.619, 9.78], [-0.03, 1.413, 9.764], [-2.372, 5.52, 9.748], [-11.787, 12.368, 11.929], [-16.591, 12.396, 11.926], [-4.635, 8.246, 11.886], [-9.402, 8.217, 11.924], [2.324, 4.143, 11.903], [-2.374, 4.109, 11.856], [-11.774, 9.589, 11.931], [-16.618, 9.661, 11.935], [-4.56, 5.516, 11.877], [-9.35, 5.397, 11.934], [-19.058, 13.847, 11.941], [-2.47, 1.452, 11.882], [-14.17, 11.004, 11.921], [-16.618, 15.192, 11.92], [-6.922, 6.774, 11.926], [-9.33, 10.923, 11.926], [-0.127, 2.793, 11.882], [-2.378, 6.825, 11.965], [-6.61, 7.89, 13.86], [-5.579, 9.999, 13.715], [-8.065, 10.088, 13.736], [-10.494, 10.188, 13.722], [-6.718, 12.092, 14.146], [-9.25, 12.244, 13.825], [-11.708, 12.337, 14.169], [-14.198, 12.429, 13.83], [-10.557, 14.415, 13.711], [-13.004, 14.501, 13.715], [-15.44, 14.614, 13.712], [-17.923, 14.687, 13.724], [-14.268, 16.703, 14.162], [-16.759, 16.738, 13.844], [-19.267, 16.952, 14.109], [-21.825, 17.017, 13.85], [-17.95, 18.956, 13.746], [-20.46, 19.01, 13.704], [-22.784, 19.667, 13.938], [-4.021, 7.549, 14.002], [-21.933, 21.885, 13.799], [-3.175, 9.775, 13.793], [-5.483, 6.874, 15.88], [-4.379, 8.97, 15.841], [-6.846, 9.174, 15.838], [-9.315, 9.362, 15.908], [-5.523, 11.159, 15.912], [-8.077, 11.369, 15.897], [-10.502, 11.494, 15.919], [-13.05, 11.682, 15.914], [-9.395, 13.614, 15.825], [-11.868, 13.802, 15.904], [-14.342, 13.916, 15.824], [-16.816, 14.119, 15.892], [-13.074, 15.931, 15.924], [-15.615, 16.128, 15.924], [-18.057, 16.265, 15.912], [-20.62, 16.449, 15.909], [-16.893, 18.357, 15.837], [-19.386, 18.557, 15.875], [-21.846, 18.618, 15.852], [-24.269, 18.964, 15.931], [-20.785, 20.738, 15.778], [-23.224, 21.108, 15.818], [-4.362, 5.981, 17.849], [-3.164, 8.043, 17.849], [-5.645, 8.23, 17.849], [-8.125, 8.418, 17.849], [-4.446, 10.293, 17.849], [-6.927, 10.48, 17.849], [-9.408, 10.668, 17.849], [-11.888, 10.855, 17.849], [-8.209, 12.73, 17.849], [-10.69, 12.918, 17.849], [-13.171, 13.105, 17.849], [-15.651, 13.293, 17.849], [-11.972, 15.168, 17.849], [-14.453, 15.355, 17.849], [-16.934, 15.543, 17.849], [-19.414, 15.73, 17.849], [-15.735, 17.605, 17.849], [-18.216, 17.793, 17.849], [-20.697, 17.98, 17.849], [-23.177, 18.168, 17.849], [-19.498, 20.043, 17.849], [-21.979, 20.23, 17.849], [-6.871, 7.606, 19.85], [-5.673, 9.668, 19.85], [-8.153, 9.856, 19.85], [-10.634, 10.043, 19.85], [-6.955, 11.918, 19.85], [-9.436, 12.105, 19.85], [-11.916, 12.293, 19.85], [-14.397, 12.48, 19.85], [-10.718, 14.355, 19.85], [-13.198, 14.543, 19.85], [-15.679, 14.73, 19.85], [-18.16, 14.918, 19.85], [-14.481, 16.793, 19.85], [-16.962, 16.98, 19.85], [-19.442, 17.168, 19.85], [-21.923, 17.355, 19.85], [-18.244, 19.23, 19.85], [-20.724, 19.418, 19.85], [-23.205, 19.605, 19.85], [-4.39, 7.418, 19.85], [-22.007, 21.668, 19.85], [-3.192, 9.48, 19.85]]}, "structure_relaxed_by_DFT": {"cell_angstrom": [[2.397, 4.125, 0.0], [-21.296, 12.375, 0.0], [0.0, 0.0, 25.35]], "elements": ["Si", "Si", "Si", "Si", "Si", "Si", "Si", "Si", "Si", "Si", "Si", "Si", "Ti", "Ti", "Ti", "Ti", "Ti", "Ti", "Ti", "Ti", "Ti", "Ti", "Ti", "Ti", "Si", "Si", "Si", "Si", "Si", "Si", "Si", "Si", "Si", "Si", "Si", "Si", "Ti", "Ti", "Ti", "Ti", "Ti", "Ti", "Si", "Si", "Si", "Si", "Si", "Si", "Si", "Si", "Si", "Si", "Si", "Si", "Ti", "Ti", "Ti", "Ti", "Ti", "Ti", "Si", "Si", "Si", "Si", "Si", "Si", "Si", "Si", "Si", "Si", "Si", "Si", "Ni", "Ni", "Ni", "Ni", "Ni", "Ni", "Ni", "Ni", "Ni", "Ni", "Ni", "Ni", "Ni", "Ni", "Ni", "Ni", "Ni", "Ni", "Ni", "Ni", "Ni", "Ni", "Ni", "Ni", "Ni", "Ni", "Ni", "Ni", "Ni", "Ni", "Ni", "Ni", "Ni", "Ni", "Ni", "Ni", "Ni", "Ni", "Ni", "Ni", "Ni", "Ni", "Ni", "Ni", "Ni", "Ni", "Ni", "Ni", "Ni", "Ni", "Ni", "Ni", "Ni", "Ni", "Ni", "Ni", "Ni", "Ni", "Ni", "Ni", "Ni", "Ni", "Ni", "Ni", "Ni", "Ni", "Ni", "Ni", "Ni", "Ni", "Ni", "Ni", "Ni", "Ni", "Ni", "Ni", "Ni", "Ni", "Ni", "Ni", "Ni", "Ni", "Ni", "Ni", "Ni", "Ni", "Ni", "Ni"], "positions_angstrom": [[-12.979, 8.857, 5.513], [-15.329, 12.982, 5.513], [-5.88, 4.732, 5.513], [-8.231, 8.857, 5.513], [-20.077, 12.982, 5.513], [-1.132, 4.732, 5.513], [-13.02, 11.768, 5.513], [-17.768, 11.768, 5.513], [-5.922, 7.643, 5.513], [-10.67, 7.643, 5.513], [1.177, 3.518, 5.513], [-3.571, 3.518, 5.513], [-15.373, 10.312, 5.5], [-17.724, 14.437, 5.5], [-8.274, 6.187, 5.5], [-10.625, 10.312, 5.5], [-1.176, 2.062, 5.5], [-3.527, 6.187, 5.5], [-12.999, 10.312, 7.63], [-17.746, 10.312, 7.63], [-5.9, 6.187, 7.63], [-10.648, 6.187, 7.63], [1.198, 2.062, 7.63], [-3.549, 2.062, 7.63], [-15.394, 11.704, 7.63], [-17.744, 15.828, 7.63], [-8.295, 7.579, 7.63], [-10.646, 11.704, 7.63], [-1.196, 3.454, 7.63], [-3.547, 7.579, 7.63], [-10.604, 8.92, 7.63], [-15.351, 8.92, 7.63], [-3.505, 4.796, 7.63], [-8.253, 4.796, 7.63], [-17.702, 13.045, 7.63], [-1.154, 0.671, 7.63], [-11.816, 8.224, 9.784], [-14.181, 12.392, 9.783], [-4.722, 4.099, 9.765], [-7.063, 8.202, 9.781], [-18.939, 12.423, 9.78], [0.014, 4.16, 9.757], [-11.776, 10.959, 9.802], [-16.539, 10.998, 9.796], [-4.688, 6.819, 9.778], [-9.419, 6.804, 9.805], [-18.893, 15.135, 9.782], [-2.347, 2.742, 9.751], [-14.219, 9.654, 9.797], [-16.581, 13.813, 9.802], [-7.1, 5.492, 9.777], [-9.459, 9.619, 9.79], [-0.025, 1.439, 9.79], [-2.362, 5.532, 9.769], [-11.799, 12.373, 11.938], [-16.574, 12.4, 11.936], [-4.681, 8.227, 11.903], [-9.426, 8.22, 11.933], [2.355, 4.154, 11.91], [-2.366, 4.113, 11.87], [-11.794, 9.583, 11.925], [-16.618, 9.674, 11.925], [-4.59, 5.46, 11.874], [-9.386, 5.383, 11.929], [-19.038, 13.866, 11.93], [-2.436, 1.458, 11.88], [-14.161, 11.01, 11.912], [-16.588, 15.215, 11.913], [-6.952, 6.755, 11.927], [-9.337, 10.919, 11.916], [-0.074, 2.86, 11.893], [-2.411, 6.852, 11.952], [-6.651, 7.868, 13.885], [-5.603, 9.964, 13.736], [-8.081, 10.071, 13.762], [-10.499, 10.173, 13.733], [-6.731, 12.068, 14.152], [-9.255, 12.228, 13.837], [-11.699, 12.333, 14.176], [-14.19, 12.438, 13.836], [-10.559, 14.416, 13.74], [-12.999, 14.511, 13.731], [-15.435, 14.627, 13.744], [-17.905, 14.712, 13.734], [-14.257, 16.714, 14.169], [-16.745, 16.766, 13.854], [-19.251, 16.977, 14.103], [-21.819, 17.077, 13.865], [-17.93, 18.977, 13.778], [-20.422, 19.045, 13.71], [-22.78, 19.633, 13.934], [-3.995, 7.568, 14.027], [-21.96, 21.882, 13.804], [-3.191, 9.808, 13.78], [-5.477, 6.871, 15.897], [-4.387, 8.969, 15.867], [-6.865, 9.157, 15.866], [-9.335, 9.34, 15.926], [-5.536, 11.138, 15.937], [-8.086, 11.355, 15.919], [-10.513, 11.472, 15.94], [-13.05, 11.678, 15.929], [-9.411, 13.594, 15.852], [-11.881, 13.792, 15.926], [-14.345, 13.909, 15.853], [-16.822, 14.121, 15.918], [-13.076, 15.929, 15.944], [-15.611, 16.136, 15.939], [-18.058, 16.279, 15.928], [-20.601, 16.475, 15.919], [-16.887, 18.36, 15.868], [-19.381, 18.572, 15.904], [-21.826, 18.644, 15.88], [-24.261, 18.951, 15.956], [-20.77, 20.766, 15.798], [-23.229, 21.106, 15.815], [-4.35, 5.98, 17.876], [-3.152, 8.042, 17.876], [-5.632, 8.23, 17.876], [-8.113, 8.417, 17.876], [-4.434, 10.292, 17.876], [-6.915, 10.479, 17.876], [-9.395, 10.667, 17.876], [-11.876, 10.854, 17.876], [-8.197, 12.729, 17.876], [-10.678, 12.917, 17.876], [-13.158, 13.104, 17.876], [-15.639, 13.292, 17.876], [-11.96, 15.167, 17.876], [-14.441, 15.354, 17.876], [-16.921, 15.542, 17.876], [-19.402, 15.729, 17.876], [-15.723, 17.604, 17.876], [-18.204, 17.792, 17.876], [-20.684, 17.979, 17.876], [-23.165, 18.167, 17.876], [-19.486, 20.042, 17.876], [-21.967, 20.229, 17.876], [-6.859, 7.605, 19.877], [-5.66, 9.667, 19.877], [-8.141, 9.854, 19.877], [-10.622, 10.042, 19.877], [-6.943, 11.917, 19.877], [-9.423, 12.104, 19.877], [-11.904, 12.292, 19.877], [-14.385, 12.479, 19.877], [-10.706, 14.354, 19.877], [-13.186, 14.542, 19.877], [-15.667, 14.729, 19.877], [-18.148, 14.917, 19.877], [-14.469, 16.792, 19.877], [-16.949, 16.979, 19.877], [-19.43, 17.167, 19.877], [-21.911, 17.354, 19.877], [-18.232, 19.229, 19.877], [-20.712, 19.417, 19.877], [-23.193, 19.604, 19.877], [-4.378, 7.417, 19.877], [-21.994, 21.666, 19.877], [-3.18, 9.48, 19.877]]}, "notes_on_the_results": {"warnings": ["The ceramic itself would cleave for less than the work of adhesion, at 4.52 J/m².", "By PET-MAD's energies of known phases, these two would react, by 0.50 eV an atom. This is their contact before any new phase has grown."]}, "run_times": ["search of a film's placings with PET-MAD (160 atoms): 120 s on 16 vCPUs (Intel Xeon).", "r²SCAN+rVV10 relaxation of a slab (160 atoms): 738 s on 60 vCPUs (AMD EPYC).", "r²SCAN+rVV10 relaxation of a slab, 4 runs (72 to 88 atoms): 45 to 1,306 s each on 16 vCPUs (AMD EPYC)."]}